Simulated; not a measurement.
{"formula": "Pt2GaCrO8", "space_group": "Cmmm", "property": "magnetic ground state among collinear orders", "method": {"name": "r²SCAN", "program": "dft", "known_error": "On oxides and halides that come out as metals without a U in our tests, it told rightly whether a magnet has a net moment or is an antiferromagnet in 25 of 44, and gave moments to 32 of 38 that have no magnetic order. Its competing phases and elements may have used one too. Put on one zero, their energies agreed within 0.13 meV per atom in nine of ten, but about one magnetic run in fifty ended in another state."}, "notes": ["The moments are spins alone, and a site's is that within a sphere whose radius is about 0.4 of its atom's shortest bond.", "A label such as O1 counts that element's sites, in the structure's order.", "The values with spin–orbit coupling rest on a further run, with no atom moved and the spins started along c. All the others leave it out.", "The polarisation is averaged over about 0.1 eV.", "Moments that are too large can reverse the polarisation's sign, as they do in iron.", "In our tests r²SCAN made most magnetic metals' net moments too large, a few by over half. A weak moment can be several times too large, and even a large one may not be real.", "Without a U, r²SCAN can turn an insulating oxide or halide with moments into a metal."], "caution": "Some of these results are doubtful; see the notes after them.", "structure": {"cell": {"a": 6.321, "b": 6.376, "c": 6.112}, "sites": [["Pt", "4k", 0, 0, 0.2512], ["Ga", "2b", 0.5, 0, 0], ["Cr", "2c", 0.5, 0, 0.5], ["O", "4i", 0, 0.1949, 0], ["O", "4j", 0, 0.2005, 0.5], ["O", "8o", 0.311, 0, 0.2567]], "relaxed_in": "r²SCAN", "starting_structure": "a calculated one, made by putting other elements into a structure from the Materials Project or the Crystallography Open Database and relaxing it with the learned potential PET-OMat"}, "values": {"magnetic_order": "ferromagnetic", "kind_of_order_is_decided_in_this_method": true, "net_moment_μB_per_formula_unit": 1.14, "magnetisation_T": 0.11, "site_moments_μB": {"Pt": -0.11, "Cr": 1.67, "O1": -0.05, "O2": -0.09, "O3": -0.07}, "spin_polarisation_at_fermi_level_percent": 66, "with_spin_orbit": {"sizes_of_spin_moments_μB": {"Cr": 1.68}, "net_spin_moment_μB_per_formula_unit": 1.23}, "without_it_on_the_same_k_points": {"sizes_of_spin_moments_μB": {"Cr": 1.67}, "net_spin_moment_μB_per_formula_unit": 1.14}, "list_of_orders": [{"order": "parallel spins", "energy_meV_per_magnetic_atom": 0}, {"order": "spins opposed in none of the Cr–Cr pairs at 4.49 Å and all at 6.11 Å", "energy_meV_per_magnetic_atom": 5.3}, {"order": "spins opposed in all of the Cr–Cr pairs at 4.49 Å and all at 6.11 Å", "energy_meV_per_magnetic_atom": 10.6}, {"order": "spins opposed in all of the Cr–Cr pairs at 4.49 Å and none at 6.11 Å", "energy_meV_per_magnetic_atom": 12.0}]}, "ground_state": {"method": "r²SCAN", "program": "dft", "energy_above_hull_meV_per_atom": 25}, "notes_on_the_results": {"notes": ["By their coarse meshes of k-points, the list's energies can be several meV off.", "This is the lowest state found from 18 collinear starts. The list's distances and energies, per Cr, are from rougher runs with fewer k-points, on the structure relaxed from parallel spins. With the full k-points, and relaxed only where that promised a gain, the best other state lies 4.4 meV per Cr higher. The list leaves out further states, from +12.1 up.", "It isn't a half-metal: the minority spin has a gap of 0.97 eV, but the Fermi level lies 0.20 eV below it."]}}